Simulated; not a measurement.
{"formula": "Sr3Fe2O6", "space_group": "R-3c", "property": "Bader charges", "method": {"name": "r²SCAN+U (U = 2.5 eV on Fe), with Bader's analysis of the density", "program": "our DFT code", "known_error": "In our tests on over 100 crystals, our DFT code's and VASP's mean charges of an element differed by 0.01 e in the median, and by about 0.3 e at most, in perchlorates, where our DFT code's match a calculation with all the electrons."}, "notes": ["A Bader charge is not an oxidation state: in a salt it's usually smaller, and in an alloy it also counts how the atoms share the space.", "Our own script averages the atoms' charges, and gives any maximum of the density on a bond between two like atoms of a non-metal or metalloid to those atoms.", "The remaining notes are on the crystal's structure and ground state.", "In our tests on oxides, the gap in r²SCAN with a U missed measured ones by 0.5 eV on average, and was about as often too wide as too narrow.", "r²SCAN+U can choose the wrong magnetic order, or give one to a crystal that really has none."], "caution": "The crystal's structure or ground state is in some doubt; see the notes after the results.", "structure": {"cell": {"a": 9.694, "c": 10.841}, "sites": [["Sr", "18e", 0.3672, 0, 0.25], ["Fe", "6a", 0, 0, 0.25], ["Fe", "6b", 0, 0, 0], ["O", "36f", 0.0199, 0.17, 0.3807]], "relaxed_in": "r²SCAN+U (U = 2.5 eV on Fe)", "starting_structure": "a guess, made by putting other elements into another crystal's structure, and relaxing or resizing it with learned potentials"}, "values": {"mean_charges_e": {"Sr": 1.58, "Fe": 1.81, "O": -1.39}, "mean_basin_volumes_Å3": {"Sr": 16.0, "Fe": 8.2, "O": 13.8}}, "ground_state": {"method": "r²SCAN+U", "program": "our DFT code", "energy_above_hull_meV_per_atom": 61, "magnetic_order": "antiferromagnetic"}, "notes_on_the_results": {"notes": ["The remaining notes are on the crystal's structure and ground state.", "The crystal lies 61 meV per atom above another structure of this formula, one from the Materials Project in space group I4/mmm."]}, "run_times": {"this_property": ["Our DFT code, r²SCAN+U single point with Bader charges (44 atoms, 64 k-points, spin-polarised): 67 s on 16 vCPUs (AMD EPYC)."]}}